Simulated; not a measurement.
{"formula": "NaAsTeO6", "space_group": "P-31c", "property": "spin–orbit splittings at the band edges", "method": {"name": "r²SCAN with spin–orbit coupling", "program": "dft", "known_error": "In our tests on 11 semiconductors with no atom heavier than tellurium, r²SCAN's split-off energies were typically 5% under the measured ones (in Carrier and Wei, arXiv:cond-mat/0403409), while its gaps are usually too narrow, and its spin splittings have had only one test against measurement (Sakano et al., arXiv:1205.3005)."}, "notes": ["The bands, and so the gap, were made self-consistent with spin–orbit coupling, with no atom moved.", "The crystal has an inversion, which with time reversal keeps every level twofold, so no band's spins are split.", "The remaining notes are on the crystal's structure and ground state.", "The gap in r²SCAN is typically 20 to 30% too narrow, by our tests."], "values": {"r²SCAN_gap_without_the_coupling_eV": 3.58, "r²SCAN_gap_with_the_coupling_eV": 3.58, "valence_top_at": "H", "conduction_bottom_at": "Γ", "valence_spin_splitting_meV": 0, "valence_spin_splitting_coefficient_α_eV_Å": 0, "conduction_spin_splitting_meV": 0, "conduction_spin_splitting_coefficient_α_eV_Å": 0}, "structure": {"cell": {"a": 4.995, "c": 10.331}, "sites": [["Na", "2b", 0, 0, 0], ["As", "2c", "1/3", "2/3", 0.25], ["Te", "2d", "2/3", "1/3", 0.25], ["O", "12i", 0.0134, 0.3827, 0.148]], "relaxed_in": "r²SCAN", "starting_structure": "a calculated one from the Alexandria database"}, "ground_state": {"method": "r²SCAN", "program": "dft", "energy_above_hull_meV_per_atom": 0, "magnetic_order": "none"}, "notes_on_the_results": {"notes": ["Without the coupling, neither edge is a threefold level that lies clear of the other bands, so no split-off energy is given."]}, "run_times": {"this_property": ["r²SCAN+SOC single point with band energies (18 atoms, 48 k-points, with a search for the band edges over many further k-points): 8 s on 16 vCPUs (AMD EPYC)."]}}